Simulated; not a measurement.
{"formula": "Ga5P3Se2S", "space_group": "Pmm2", "property": "second-order optical susceptibility", "method": {"name": "r²SCAN perturbation theory to third order, for the electrons at low frequency with the ions held", "program": "The DFT code, with our own scripts for the figures over directions", "known_error": "In our tests on 17 crystals with gaps over 1.5 eV in r²SCAN, a main entry was typically 15% from the one measured with infrared light and at worst 3 times it, in NaNO₂, and small entries were far rougher."}, "notes": ["The response has local fields but no excitons, and keeps r²SCAN's own gap, which is about 1.9 eV on its k-mesh, though a mesh can miss the band edges.", "d is half of χ⁽²⁾, in Voigt's notation with x, y and z along a, b and c. Symmetry, and Kleinman's at low frequency, gives the entries that aren't listed, and all change sign in the inverted crystal.", "A powder's d is Kurtz and Perry's root mean square over orientations, which ignores phase matching. The largest d is a size, without its sign.", "A direction in square brackets is a lattice vector's.", "The remaining notes are on the crystal's structure and ground state.", "The gap in r²SCAN is typically 20 to 30% too narrow, by our tests."], "values": {"powder_d_pm_per_V": 31.2, "largest_d_with_pump_and_harmonic_polarised_alike_pm_per_V": 43.3, "light_polarised_for_that_d": "along [201]", "d_pm_per_V": {"d32": 37.1, "d31": -36.5, "d33": -5.88}, "refractive_indices_for_light_polarised": {"along a": 2.825, "along b": 2.785, "along c": 2.792}, "miller_ratio_pm_per_V": 0.097}, "structure": {"cell": {"a": 3.85, "b": 11.437, "c": 5.493}, "sites": [["Ga", "1a", 0, 0, 0], ["Ga", "2g", 0, 0.3416, 0.0083], ["Ga", "2h", 0.5, 0.1653, 0.4971], ["P", "1c", 0.5, 0, 0.7511], ["P", "2g", 0, 0.1693, 0.2487], ["Se", "2h", 0.5, 0.3456, 0.7293], ["S", "1b", 0, 0.5, 0.2422]], "relaxed_in": "r²SCAN", "starting_structure": "a calculated one, made by putting other elements into a structure from the Materials Project or the Crystallography Open Database and relaxing it with the learned potential PET-OMat"}, "ground_state": {"method": "r²SCAN", "program": "dft", "energy_above_hull_meV_per_atom": 5, "magnetic_order": "none"}, "notes_on_the_results": {"notes": ["Miller's ratio is the powder's d over the cube of the mean linear susceptibility. The run bounds its own numerical error at 0.02 pm/V in an entry of d."]}, "run_times": {"this_property": ["r²SCAN DFPT Raman tensors and χ⁽²⁾ with their ground state (11 atoms, 60 k-points, 352-point k-mesh for the density and further k-points of its own for the field's response): 5.9 min on 16 vCPUs (AMD EPYC)."]}}